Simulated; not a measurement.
{"formula": "Ba2BiCoO5", "space_group": "Cmc2_1", "property": "piezoelectric response", "method": {"name": "r²SCAN+U (U = 2.3 eV on Co), from the Berry phases and stresses of strained cells, the Born charges and the vibrations at Γ, at 0 K", "program": "dft", "known_error": "In our tests of r²SCAN on three crystals like wurtzite, d₃₃ was 2 to 20% from the measured one, and a soft crystal's coefficients, or those whose electrons' and atoms' parts largely cancel, can be much further off; none of those tests was on a magnet."}, "notes": ["The values leave out spin–orbit coupling.", "The remaining notes are on the crystal's structure and ground state.", "In our tests on oxides, the gap in r²SCAN with a U missed measured ones by 0.5 eV on average, and was about as often too wide as too narrow.", "r²SCAN+U can choose the wrong magnetic order, or give one to a crystal that really has none."], "values": {"largest_longitudinal_e_C_per_m2": null, "largest_longitudinal_d_pC_per_N": null, "largest_shear_d_pC_per_N": null, "size_of_hydrostatic_d_pC_per_N": null, "largest_longitudinal_g_mV_m_per_N": null, "largest_thickness_coupling_k2_percent": null, "largest_shear_thickness_coupling_k2_percent": null, "largest_clamped_film_e31f_C_per_m2": null, "largest_harvesting_figure_GPa": null, "e_C_per_m2": null, "d_pC_per_N": null}, "structure": {"cell": {"a": 3.574, "b": 14.265, "c": 12.275}, "sites": [["Ba", "4a", 0, 0.0817, 0], ["Ba", "4a", 0, 0.1565, 0.3062], ["Bi", "4a", 0, 0.1964, 0.5827], ["Co", "4a", 0, 0.4542, 0.2425], ["O", "4a", 0, 0.0151, 0.6889], ["O", "4a", 0, 0.2625, 0.9626], ["O", "4a", 0, 0.3273, 0.2088], ["O", "4a", 0, 0.334, 0.6371], ["O", "4a", 0, 0.4875, 0.874]], "relaxed_in": "r²SCAN+U (U = 2.3 eV on Co)", "starting_structure": "a calculated one from the Alexandria database"}, "ground_state": {"method": "r²SCAN+U", "program": "dft", "energy_above_hull_meV_per_atom": 76, "magnetic_order": "antiferromagnetic"}, "notes_on_the_results": {"notes": ["No reliable coefficients were found. A vibration at Γ is imaginary, at 55i cm⁻¹, so in r²SCAN+U the crystal would distort, unless zero-point motion or heat holds it. The response to a strain is given only at a minimum. That vibration's kinetic energy is 55% Bi, 30% O and 12% Ba. Moving the atoms along the vibration at 55i cm⁻¹ would lower the space group to Cc."]}, "run_times": {"this_property": ["r²SCAN+U finite-difference Γ-point phonons with their ground state (36 atoms, 40 k-points, spin-polarised): 72 min on 16 vCPUs (Intel Xeon).", "r²SCAN+U single point with Berry-phase polarisation, 55 runs (36 atoms, 90 k-points, spin-polarised): 2.2 to 7.6 min each on 16 vCPUs, summing to 3.9 h.", "HSE06 single point (36 atoms, 12 k-points, spin-polarised): 24 min on 16 vCPUs (Intel Xeon).", "HSE06 DFPT permittivity and Born charges with their ground state (36 atoms, 12 k-points, further k-points of its own for the field's response, spin-polarised): 30 min on 32 vCPUs (Intel Xeon).", "Together these used 103 vCPU-hours."]}}